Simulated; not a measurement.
{"formula": "Y3MgPd4", "space_group": "P4/mmm", "property": "plasma frequency and Fermi velocity", "method": {"name": "r²SCAN", "program": "The DFT code and BoltzTraP2 26.3.1", "known_error": "In our tests on 28 metals, its plasma frequencies missed the measured ones by 13% in the median and were mostly too high, most of all in the magnets Fe and FeSn, at 1.7 and 2.6 times the measured."}, "notes": ["BoltzTraP2 interpolated the bands from 320 irreducible k-points. The sums over the Fermi surface are at 300 K, without spin–orbit coupling. The plasma frequency is Drude's, unscreened. All electrons are taken to have one mean free path λ, which isn't calculated. Correlations that make electrons heavier are left out."], "values": {"plasma_frequency_eV": 5.17, "rms_fermi_velocity_1e5_m_per_s": 6.49, "resistivity_times_mean_free_path_1e-16_ohm_m2": 12.3, "lowest_plasma_frequency_eV": 5.03, "highest_plasma_frequency_eV": 5.43, "resistivity_times_mean_free_path_along_best_axis_1e-16_ohm_m2": 11.0, "resistivity_times_mean_free_path_along_worst_axis_1e-16_ohm_m2": 13.2}, "structure": {"cell": {"a": 4.856, "c": 6.848}, "sites": [["Y", "1a", 0, 0, 0], ["Y", "1b", 0, 0, 0.5], ["Y", "1c", 0.5, 0.5, 0], ["Mg", "1d", 0.5, 0.5, 0.5], ["Pd", "4i", 0, 0.5, 0.2551]], "relaxed_in": "r²SCAN", "starting_structure": "a calculated one from the Alexandria database"}, "ground_state": {"method": "r²SCAN", "program": "dft", "energy_above_hull_meV_per_atom": 44, "magnetic_order": "none"}, "notes_on_the_results": {"notes": ["The plasma frequency is 5.03 eV in the ab plane and 5.43 along c, with a root mean square of 5.17. On their own k-mesh, these sums have 0.49 states per eV and atom at the Fermi level.", "The resistivity times λ is 13.2 × 10⁻¹⁶ Ω m² in the ab plane and 11.0 along c, with a harmonic mean of 12.3."]}, "run_times": {"this_property": ["r²SCAN single point with band energies, 2 runs (8 atoms, 256 k-points): 14 s (bands at 60 k-points) and 16 s (bands at 135 k-points) on 4 vCPUs (AMD EPYC).", "r²SCAN single point with band energies, 3 runs (8 atoms, 256 k-points, bands at 320 k-points): 8 to 11 s each on 16 vCPUs (AMD EPYC), summing to 29 s.", "BoltzTraP2, band interpolation and Boltzmann transport, 3 runs (8 atoms): from 8 s (4 bands, 60 irreducible k-points) to 9 s (5 bands, 320 irreducible k-points) on 4 vCPUs (AMD EPYC), summing to 26 s.", "Together these used 11 vCPU-minutes."]}}